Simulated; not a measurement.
{"formula": "MgCo2S4", "space_group": "Fd-3m", "property": "surface energy and band edges", "of": {"face": "(1 1 1)", "termination": "half a plane of Co, with Mg at 0.70 Å beneath it as cut"}, "method": {"name": "r²SCAN on a slab, with HSE06 for the band edges that are marked so", "program": "dft", "known_error": "In our tests on ten faces, ionisation energies were on average 0.4 eV off in HSE06 and 0.8 in r²SCAN, and up to 1.1 and 1.7 too low (MgO), and seven faces' affinities 0.3 and 0.4 eV off on average, and up to 0.9 and 1.2; the surface energy is untested."}, "notes": ["The slab has no spin, so any moment that Co would take up at the face is left out.", "The band edges given are the crystal's own.", "The surface stress is rough: in our test on one face of a metal, it went from 0.8 to 1.9 N/m with the mesh and the thickness.", "The cut leaves half of one plane on each side, and a face that ends in a whole plane can have very different values.", "The cut breaks 7.3 Co–S (2.28 Å) and 4.9 Mg–S (2.41 Å) bonds per nm², for the two new faces together.", "The slab is bare and stoichiometric. A learned potential (PET-OMat) chose its cut and starting positions, from which r²SCAN relaxed it, with its middle held. A reconstruction may have been missed.", "The remaining notes are on the crystal's structure and ground state.", "The gap in r²SCAN is typically 20 to 30% too narrow, by our tests."], "caution": "Some of these results are doubtful; see the notes after them.", "values": {"surface_energy_J_per_m2": 1.27, "ionisation_energy_eV": 4.4, "electron_affinity_eV": 3.25, "ionisation_energy_hse06_eV": 4.57, "electron_affinity_hse06_eV": 2.64, "work_function_eV": 3.91, "gap_at_face_eV": 0.0, "tensile_surface_stress_averaged_over_directions_N_per_m": -0.3, "outer_atoms_move_out_from_slab_middle_A": {"Co": -0.41}}, "structure": {"origin_choice": 2, "cell": {"a": 9.758}, "sites": [["Mg", "8a", 0.125, 0.125, 0.125], ["Co", "16d", 0.5, 0.5, 0.5], ["S", "32e", 0.2674, 0.2674, 0.2674]], "relaxed_in": "r²SCAN", "starting_structure": "a calculated one from the Materials Project", "slab": {"atoms": 84, "thickness_A": 16.9, "surface_cell": {"a": 6.9, "b": 11.95, "gamma": 90.0}}}, "ground_state": {"method": "r²SCAN", "program": "dft", "energy_above_hull_meV_per_atom": 71, "magnetic_order": "none"}, "notes_on_the_results": {"notes": ["The face has states of its own at the Fermi level. Moments or a larger reconstruction could open a gap and lower the energy.", "The band edges in HSE06 rest on its gap for the crystal, of 1.93 eV. If this gap lies between the filled and the empty d levels of Co, HSE06 may overstate it, since in pyrite it sets such levels over 1 eV farther apart than GW does (Zhang and Jiang, 2021, Front. Chem. 9, 747972).", "HSE06 was run on a mesh that is coarse for a slab with no gap, so its band edges are less sure.", "The surface stress isn't converged with thickness: a thinner slab gives 0.4 N/m.", "Another cut of this face, which the learned potential puts about as low or lower, wasn't calculated to the end or failed a check."]}, "run_times": {"this_property": ["The learned potential PET-OMat, first guess at the structure, which DFT may not use (14 atoms): 7 s on 4 vCPUs (AMD EPYC).", "The learned potential PET-OMat, screening and relaxations of candidate slabs, 3 runs (at most 128 atoms): from 2.8 min (1 face) to 8.0 min (7 faces) on 16 vCPUs (AMD EPYC), summing to 14 min.", "r²SCAN single point, 20 runs: from 13 s (28 atoms, 105 k-points) to 9.0 min (140 atoms, 24 k-points, cell with vacuum) on 16 vCPUs, summing to 41 min.", "r²SCAN single point, 9 runs: from 12 s (14 atoms, 45 k-points) to 4.5 min (14 atoms, 912 k-points) on 4 vCPUs (Intel Xeon), summing to 13 min.", "r²SCAN relaxation in a fixed cell, 8 runs (cell with vacuum): from 28 s (42 atoms, 6 k-points, 5 steps) to 3.4 min (140 atoms, 8 k-points, 5 steps) on 16 vCPUs, summing to 12 min.", "r²SCAN single point with band energies, 2 runs (bands at 14 k-points, cell with vacuum): 97 s (84 atoms, 40 k-points) and 4.5 min (140 atoms, 15 k-points) on 16 vCPUs (AMD EPYC).", "r²SCAN single point with band energies, 2 runs (14 atoms, bands at 1 k-point): 6 s (3×3×3 k-mesh) and 8 s (4×4×4 k-mesh) on 4 vCPUs (Intel Xeon).", "HSE06 single point with band energies (14 atoms, 4×4×4 k-mesh, bands at 2 k-points): 21 s on 16 vCPUs (AMD EPYC).", "HSE06 single point, 3 runs (cell with vacuum): from 2.4 min (56 atoms, 6 k-points) to 12 min (84 atoms, 6 k-points) on 16 vCPUs, summing to 18 min.", "Together these used 25 vCPU-hours.", "These runs were for 6 cuts of its faces together."]}}